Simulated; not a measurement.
{"formula": "CaGeO3", "space_group": "Pnma", "property": "relaxed structure and ground state", "method": {"name": "PBEsol", "program": "dft", "in_general": "The crystal is relaxed with density functional theory in a plane-wave PAW code, using PBEsol, a GGA functional, with spin. DFT starts from a learned potential's guess (PET-MAD or PET-OMat) where that lies near the starting structure, and from the starting structure too where the guess goes far. A few collinear magnetic orders are tried wherever a moment survives, and the relaxation keeps the starting symmetry unless such an order lowers it. All this is at 0 K, for perfectly ordered crystals, without zero-point energy, spin–orbit coupling, a Hubbard U or long-range dispersion forces."}, "structure": {"cell": {"a": 5.304, "b": 7.454, "c": 5.26}, "sites": [["Ca", "4c", 0.0408, 0.25, 0.4913], ["Ge", "4a", 0, 0, 0], ["O", "4c", 0.485, 0.25, 0.5737], ["O", "8d", 0.2117, 0.5384, 0.7104]], "relaxed_in": "PBEsol", "starting_structure": "a calculated one from the Materials Project", "before_relaxation": {"space_group": "Pnma", "cell": {"a": 5.374, "b": 7.553, "c": 5.332}, "sites": [["Ca", "4c", 0.0399, 0.25, 0.4917], ["Ge", "4a", 0, 0, 0], ["O", "4c", 0.484, 0.25, 0.5737], ["O", "8d", 0.2121, 0.5384, 0.7104]]}}, "values": {"volume_Å3_per_atom": 10.4, "density_g_per_cm3": 5.13, "formation_energy_eV_per_atom": -2.354, "band_gap_eV": 2.35, "least_direct_gap_eV": 2.46, "magnetic_order": "none"}, "notes_on_the_results": {"notes": ["Relaxed CaGeO₃: space group Pnma, 20 atoms in the primitive cell, 10.40 Å³ per atom, 5.13 g/cm³", "Neighbours: Ca has 10 O (8 at 2.31 to 2.60 and 2 at 2.98 to 2.99 Å) [2 more O at 3.18 Å]. Ge has 6 O at 1.91 Å [GeO₆ octahedron]. O1 has 2 Ge at 1.91 Å (156° apart) and 4 Ca (2 at 2.31 to 2.40 and 2 at 2.98 to 2.99 Å). O2 has 2 Ge at 1.91 Å (155° apart) and 3 Ca (1 at 2.33, 1 at 2.53 and 1 at 2.60 Å). The shortest Ca–Ge distance is 3.07 Å, Ca–Ca 3.67 Å and Ge–Ge 3.73 Å.", "Formation energy: −2.354 eV per atom, from fcc Ca (space group Fm-3m), Ge (space group Fd-3m) and O₂ molecules.", "Magnetism: no moments survive from a start with parallel spins.", "Band gap (PBEsol): 2.35 eV, indirect, from the zone-boundary point k = (0.5, 0, 0.5) to Γ. The least direct gap is 2.46 eV, at Γ. Here k is in the reciprocal axes of the conventional cell."]}, "run_times": {"this_calculation": ["PBEsol single point, 2 runs (20 atoms): 10 s (54 k-points, spin-polarised) and 11 s (200 k-points) on 4 vCPUs (AMD EPYC).", "PBEsol relaxation (20 atoms, 54 k-points, 5 steps): 8 s on 4 vCPUs (AMD EPYC).", "PBEsol single point with band energies, 2 runs (20 atoms, 54 k-points): 8 s (bands at 16 k-points) and 15 s (bands at 81 k-points) on 4 vCPUs (AMD EPYC).", "Together these used 3.5 vCPU-minutes."]}}